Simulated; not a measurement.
{"formula": "ZrPdAgZn", "space_group": "F-43m", "property": "Bader charges", "method": {"name": "r²SCAN, with Bader's analysis of the density", "program": "our DFT code", "known_error": "In our tests on over 100 crystals, our DFT code's and VASP's mean charges of an element differed by 0.01 e in the median, and by about 0.3 e at most, in perchlorates, where our DFT code's match a calculation with all the electrons."}, "notes": ["A Bader charge is not an oxidation state: in a salt it's usually smaller, and in an alloy it also counts how the atoms share the space.", "Our own script averages the atoms' charges, and gives any maximum of the density on a bond between two like atoms of a non-metal or metalloid to those atoms.", "Electrons between the atoms, as in an electride, count as an atom's unless the density has a maximum there."], "values": {"mean_charges_e": {"Zr": 1.68, "Pd": -1.09, "Ag": -0.69, "Zn": 0.11}, "mean_basin_volumes_Å3": {"Zr": 13.7, "Pd": 20.7, "Ag": 19.3, "Zn": 14.3}}, "structure": {"cell": {"a": 6.475}, "sites": [["Zr", "4a", 0, 0, 0], ["Pd", "4c", 0.25, 0.25, 0.25], ["Ag", "4d", 0.75, 0.75, 0.75], ["Zn", "4b", 0.5, 0.5, 0.5]], "relaxed_in": "r²SCAN", "starting_structure": "a calculated one from the Open Quantum Materials Database"}, "ground_state": {"method": "r²SCAN", "program": "our DFT code", "energy_above_hull_meV_per_atom": 100, "magnetic_order": "none"}, "run_times": {"this_property": ["Our DFT code, r²SCAN single point with Bader charges (4 atoms, 15×15×15 k-mesh): 23 s on 4 vCPUs (Intel Xeon)."]}}